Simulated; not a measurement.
{"formula": "HfCu", "space_group": "P4mm", "property": "a calculation that gave no result", "of": {"calculation": "magnetocrystalline anisotropy", "settings": {"functional": "r2SCAN", "self-consistent": false}}, "method": {"name": "magnetocrystalline anisotropy, for the crystal as relaxed in r²SCAN", "program": "dft"}, "caution": "The crystal's structure or ground state is in some doubt; see the notes after the results.", "structure": {"cell": {"a": 3.224, "c": 9.661}, "sites": [["Hf", "1a", 0, 0, 0], ["Hf", "1a", 0, 0, 0.3422], ["Hf", "1b", 0.5, 0.5, 0.5536], ["Cu", "1a", 0, 0, 0.7169], ["Cu", "1b", 0.5, 0.5, 0.1623], ["Cu", "1b", 0.5, 0.5, 0.8423]], "relaxed_in": "r²SCAN", "starting_structure": "a calculated one from the Alexandria database"}, "ground_state": {"method": "r²SCAN", "program": "dft", "energy_above_hull_meV_per_atom": 44, "magnetic_order": "antiferromagnetic", "kind_of_order_is_decided_in_this_method": false}, "notes_on_the_results": {"notes": ["The anisotropy is not settled, since the spins' response to spin–orbit coupling could not be solved.", "The remaining notes are on the crystal's structure and ground state.", "Another structure of this formula, one built by analogy with a form of HfAu, in space group P4/nmm, lies 20 meV per atom below the crystal.", "The magnetic order is undecided, since the lowest states are too close to rank with confidence. DFT often gives a metal weak moments that the real one lacks, so this one's may not be real."]}, "run_times": {"this_calculation": ["r²SCAN single point with force-theorem magnetic anisotropy, stopped by an error (12 atoms, 196 k-points, spin-polarised): 79 s on 16 vCPUs (Intel Xeon)."]}}